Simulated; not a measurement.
{"formula": "CsAg2PS4", "space_group": "I222", "property": "effective masses", "method": {"name": "r²SCAN+rVV10 without spin–orbit coupling or phonons, as the bare bands' conductivity masses, averaged over each edge's carriers at 300 K", "program": "The DFT code and BoltzTraP2 26.3.1", "known_error": "In our tests against HSE06 with spin–orbit coupling, r²SCAN's mean masses were 8% off for the electrons of 12 semiconductors and 13% off for the holes of nine, which were mostly too light."}, "notes": ["A carrier's mass is the harmonic mean over directions.", "The distance to the next band is the least at one k-point, among the states within 0.1 eV of the edge.", "Coordinates of k are in the reciprocal axes of the conventional cell.", "The remaining notes are on the crystal's structure and ground state.", "r²SCAN+rVV10 puts Cu's and Ag's filled d levels too high, so such a compound's gap is typically 0.6 to 1.1 eV too narrow, and can close."], "values": {"electron_mass_mₑ": 0.43, "electron_masses_by_direction_mₑ": {"along a": 0.38, "along b": 0.42, "along c": 0.49}, "electron_density_of_states_mass_mₑ": 0.43, "effective_density_of_conduction_states_at_300_K_per_cm3": 7.1e+18, "conduction_bottom_at": "Γ", "distance_to_the_next_conduction_band_eV": 1.18, "hole_mass_mₑ": 0.55, "hole_masses_by_direction_mₑ": {"along b": 0.51, "along c": 0.57, "along a": 0.57}, "hole_density_of_states_mass_mₑ": 0.53, "effective_density_of_valence_states_at_300_K_per_cm3": 9.7e+18, "valence_top_at": "zone-boundary point k = (0, 0, 1)", "distance_to_the_next_valence_band_eV": 0.87}, "structure": {"cell": {"a": 6.439, "b": 7.382, "c": 8.464}, "sites": [["Cs", "2a", 0, 0, 0], ["Ag", "4j", 0, 0.5, 0.1801], ["P", "2c", 0, 0, 0.5], ["S", "8k", 0.179, 0.1682, 0.3617]], "relaxed_in": "r²SCAN+rVV10", "starting_structure": "a calculated one from the Alexandria database"}, "ground_state": {"method": "r²SCAN+rVV10", "program": "dft", "energy_above_hull_meV_per_atom": 14, "magnetic_order": "none"}, "run_times": {"this_property": ["r²SCAN+rVV10 single point with band energies, 2 runs (8 atoms, 45 k-points): 20 s (bands at 54 k-points) and 29 s (bands at 48 k-points) on 4 vCPUs (Intel Xeon).", "r²SCAN+rVV10 single point with band energies, 4 runs (8 atoms, 45 k-points): from 9 s (bands at 140 k-points) to 24 s (bands at 320 k-points) on 16 vCPUs (Intel Xeon), summing to 73 s.", "BoltzTraP2, band interpolation and Boltzmann transport (8 atoms, 2 bands, 376 irreducible k-points): 22 s on 4 vCPUs (AMD EPYC).", "Together these used 24 vCPU-minutes."]}}